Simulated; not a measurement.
{"formula": "Sr2PdCu2", "space_group": "C2/c", "property": "electric field gradients and quadrupole couplings", "method": {"name": "r²SCAN", "program": "our DFT code", "known_error": "In our tests on 74 crystals, 83 quadrupole couplings of various elements lay typically 10% from the measured ones, and within 25% four times in five, though small ones can be far off."}, "notes": ["The gradients are for atoms at rest. Vzz is the tensor's principal value of largest size. A coupling is the size of eQVzz/h, for the isotope's tabulated quadrupole moment Q (Stone, IAEA, INDC(NDS)-0833, 2021).", "The gradient at Pd is what is left of large parts that cancel. In our repeats of gradients over 0.3 × 10²¹ V/m² that passed our other checks, our DFT code's and VASP's sizes differed by over a quarter at 3 of 36 sites of Pd and 12 of 55 of Pt."], "caution": "Some of these results are doubtful; see the notes after them.", "values": {"sites": {"Sr": {"Vzz_1e21_V_per_m2": 4.19, "asymmetry": 0.92, "isotope": "87Sr", "quadrupole_coupling_size_MHz": 30.9, "highest_NQR_line_MHz": 4.78}, "Pd": {"Vzz_1e21_V_per_m2": -9.05, "asymmetry": 0.37, "isotope": "105Pd", "quadrupole_coupling_size_MHz": 144, "highest_NQR_line_MHz": 42.2}, "Cu": {"Vzz_1e21_V_per_m2": 7.02, "asymmetry": 0.1, "Vzz_axis": "at 88° to its shortest bond (to Pd)", "isotope": "63Cu", "quadrupole_coupling_size_MHz": 37.3, "highest_NQR_line_MHz": 18.7}}}, "structure": {"cell": {"a": 9.302, "b": 5.796, "c": 8.675, "beta": 102.06}, "sites": [["Sr", "8f", 0.1547, 0.1236, 0.1551], ["Pd", "4e", 0, 0.6156, 0.25], ["Cu", "8f", 0.1227, 0.3768, 0.505]], "relaxed_in": "r²SCAN", "starting_structure": "a calculated one from the Alexandria database"}, "ground_state": {"method": "r²SCAN", "program": "our DFT code", "energy_above_hull_meV_per_atom": 90, "magnetic_order": "none"}, "notes_on_the_results": {"notes": ["Among the atoms of Cu, Vzz lies along 2 different directions.", "By Löwdin's projections, Cu's d orbitals hold 9.77 electrons, and dxy + dx²−y² − (dxz + dyz)/2 − dz² is 0.00, with z along the axis of Vzz. These counts move charge from anions to cations, so they compare only between sites with like neighbours, and to about 0.03 electron. A positive imbalance makes Vzz more positive, but uneven p orbitals, which aren't counted, often outweigh it.", "At Sr and Pd, a coarser mesh of k-points may change the gradient by up to a quarter, or by 0.04 × 10²¹ V/m² where it is small.", "Where the asymmetry is near 1, Vzz's sign and axis say little."]}, "run_times": {"this_property": ["Our DFT code, r²SCAN single point with electric field gradients, 2 runs (10 atoms): 30 s (864 k-points) and 57 s (1,800 k-points) on 16 vCPUs (Intel Xeon).", "Our DFT code, r²SCAN single point (10 atoms, 405 k-points): 12 s on 16 vCPUs (AMD EPYC).", "Together these used 26 vCPU-minutes."]}}